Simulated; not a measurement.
{"formula": "SrYAgTe3", "space_group": "Cmcm", "property": "spin–orbit splittings at the band edges", "method": {"name": "r²SCAN with spin–orbit coupling", "program": "dft", "known_error": "In our tests on 11 semiconductors with no atom heavier than tellurium, r²SCAN's split-off energies were typically 5% under the measured ones (in Carrier and Wei, arXiv:cond-mat/0403409), while its gaps are usually too narrow, and its spin splittings have had only one test against measurement (Sakano et al., arXiv:1205.3005)."}, "notes": ["The bands, and so the gap, were made self-consistent with spin–orbit coupling, with no atom moved.", "The crystal has an inversion, which with time reversal keeps every level twofold, so no band's spins are split.", "Coordinates of k are in the reciprocal axes of the conventional cell.", "The remaining notes are on the crystal's structure and ground state.", "r²SCAN+rVV10 puts Cu's and Ag's filled d levels too high, so such a compound's gap is typically 0.6 to 1.1 eV too narrow, and can close.", "With spin–orbit coupling a gap in r²SCAN+rVV10 is usually too narrow, so it needn't be nearer the real one than the gap without."], "caution": "The crystal's structure or ground state is in some doubt; see the notes after the results.", "values": {"r²SCAN_gap_without_the_coupling_eV": 1.12, "r²SCAN_gap_with_the_coupling_eV": 0.88, "valence_top_at": "Γ", "conduction_bottom_at": "zone-boundary point k = (0, 1, 0)", "valence_spin_splitting_meV": 0, "valence_spin_splitting_coefficient_α_eV_Å": 0, "conduction_spin_splitting_meV": 0, "conduction_spin_splitting_coefficient_α_eV_Å": 0}, "structure": {"cell": {"a": 4.409, "b": 14.651, "c": 11.358}, "sites": [["Ag", "4c", 0, 0.4717, 0.25], ["Sr", "4c", 0, 0.7599, 0.25], ["Y", "4a", 0, 0, 0], ["Te", "4c", 0, 0.0892, 0.25], ["Te", "8f", 0, 0.3571, 0.0556]], "relaxed_in": "r²SCAN+rVV10", "starting_structure": "a calculated one, made by putting other elements into a structure from the Materials Project or the Crystallography Open Database and relaxing it with the learned potential PET-OMat"}, "ground_state": {"method": "r²SCAN+rVV10", "program": "dft", "energy_above_hull_meV_per_atom": 11, "magnetic_order": "none"}, "notes_on_the_results": {"notes": ["Without the coupling, the valence edge at Γ has three levels within 235 meV. With it, the second pair of levels there lies 137 meV lower than the first, and the third 734 meV lower. The closest fit to one threefold level has a split-off energy of 634 meV. That doesn't count as a value, since without the coupling another level lies 664 meV lower, and the coupling here may be strong enough to mingle the two.", "Without the coupling, the conduction edge isn't a threefold level that lies clear of the other bands, so it gets no split-off energy.", "The remaining notes are on the crystal's structure and ground state.", "The crystal lies 11 meV per atom above another structure of this formula, one from OQMD in space group Pnma."]}, "run_times": {"this_property": ["r²SCAN single point, 2 runs (12 atoms): 13 s (24 k-points) and 20 s (120 k-points) on 4 vCPUs (AMD EPYC).", "r²SCAN single point with band energies (12 atoms, 24 k-points, bands at 56 k-points): 10 s on 16 vCPUs (AMD EPYC).", "r²SCAN single point with band energies (12 atoms, 24 k-points, bands at 8 k-points): 21 s on 4 vCPUs (AMD EPYC).", "r²SCAN+SOC single point with band energies (12 atoms, 24 k-points, with a search for the band edges over many further k-points): 21 s on 16 vCPUs (AMD EPYC).", "Together these used 12 vCPU-minutes."]}}